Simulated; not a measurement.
{"formula": "CsPbCl3", "space_group": "Pm-3m", "property": "the elastic constants, and the bulk, shear and Young's moduli", "method": {"name": "small strains, starting from the crystal as relaxed in BLYP", "program": "our DFT code", "run_in": "BLYP", "as_run": ["Our DFT code strained the relaxed crystal, in BLYP."], "in_general": "The cell is strained slightly along each independent direction, its atoms are relaxed, and the elastic constants are read from the stresses, in the ground state's own method and magnetic order. The moduli are Hill's means for a dense polycrystal at 0 K. They say how a perfect crystal gives at first, and nothing of when it yields or breaks. Our DFT code, VASP or ABINIT gives the forces and stresses, and our own scripts fit the constants to them. Outside our DFT code they also relax the atoms, and they correct VASP's stress for its cutoff."}, "notes": ["Our DFT code strained the relaxed crystal, in BLYP."], "caution": "Some of these results are doubtful; see the notes after them.", "structure": {"cell": {"a": 5.845}, "sites": [["Cs", "1a", 0, 0, 0], ["Pb", "1b", 0.5, 0.5, 0.5], ["Cl", "3c", 0, 0.5, 0.5]], "relaxed_in": "BLYP", "starting_structure": "a calculated one from the Materials Project"}, "values": {"bulk_modulus_in_GPa": 19, "shear_modulus_in_GPa": 9, "Young's_modulus_in_GPa": 22}, "notes_on_the_results": {"notes": ["Elastic constants in GPa (atoms relaxed under strains of about 1%): C₁₁ = 41.7, C₁₂ = 7.8, C₄₄ = 5.2.", "A polycrystal, by Hill's mean: bulk modulus 19.1 GPa, shear modulus 8.5 GPa, Young's modulus 22.3 GPa, Poisson's ratio 0.31. The crystal is so anisotropic that the mean is only a rough guide, since Reuss's and Voigt's bounds put the shear modulus between 7.2 and 9.9 GPa."]}, "run_times": {"this_calculation": ["Our DFT code, BLYP relaxation in a fixed cell for the elastic constants, 2 runs (5 atoms, 5×5×5 k-mesh, 1 step): 3 s each on 4 vCPUs (AMD EPYC)."]}}